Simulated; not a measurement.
{"formula": "Sr3Ti2O5F4", "space_group": "I4/mmm", "property": "Seebeck coefficient against doping and temperature", "of": {"carriers": "electrons"}, "method": {"name": "Boltzmann equation at a constant relaxation time, on HSE06's bands with spin–orbit coupling, as our own script fitted them to its levels and r²SCAN's", "program": "The DFT code and BoltzTraP2 26.3.1", "known_error": "In our only tests with gaps over 1 eV in r²SCAN, on three oxides and TiCoSb, whose gaps reach 2.2 eV, it fell short of all 14 measured coefficients, typically by a third. Our checks add no k-points between the lines that a note describes, so a value can occasionally be off by several times what they show, above all where many bands cross near an edge, as in a supercell."}, "notes": ["Each mass is that of one parabolic band with as many electrons and the same conductivity or Seebeck coefficient.", "While one sign of carrier conducts, the coefficient depends on how the relaxation time changes with energy, and not on its length. The second set of values has scattering in proportion to the density of states, which in doped crystals missed measurements by more, nearly always falling short, and sometimes had the wrong sign.", "Doping only moves the Fermi level in the static crystal's bands, which is crude at 10²¹ per cm³. Phonon drag and polarons are left out, and whether the crystal can be so doped or so heated isn't calculated.", "The remaining notes are on the crystal's structure and ground state.", "The gap in r²SCAN is typically 20 to 30% too narrow, by our tests."], "caution": "Some of these results are doubtful; see the notes after them.", "structure": {"cell": {"a": 3.889, "c": 23.202}, "sites": [["Sr", "2a", 0, 0, 0], ["Sr", "4e", 0, 0, 0.186], ["Ti", "4e", 0, 0, 0.4174], ["O", "2b", 0, 0, 0.5], ["O", "8g", 0, 0.5, 0.0845], ["F", "4d", 0, 0.5, 0.25], ["F", "4e", 0, 0, 0.3329]], "relaxed_in": "r²SCAN", "starting_structure": "a calculated one from the Open Quantum Materials Database"}, "values": {"net_doping_per_cm3": [1e+18, 1e+19, 1e+20, 1e+21], "seebeck_coefficient_microvolt_per_K": {"300 K": [-490, -292, -118, -69], "600 K": [-595, -398, -216, -119], "900 K": [-687, -489, -301, -160]}, "seebeck_coefficient_with_scattering_by_density_of_states_microvolt_per_K": {"300 K": [-470, -272, -80, 56], "600 K": [-532, -333, -139, 9], "900 K": [-588, -390, -196, -44]}, "seebeck_coefficient_by_axis_microvolt_per_K": {"a": {"300 K": [-490, -292, -118, -69], "600 K": [-595, -398, -216, -119], "900 K": [-687, -489, -301, -160]}, "c": {"300 K": [null, null, null, null], "600 K": [null, null, null, null], "900 K": [null, null, null, null]}}, "conductivity_over_relaxation_time_1e18_per_ohm_m_s": {"300 K": [0.046, 0.46, 4.5, 27], "600 K": [0.041, 0.41, 3.9, 26], "900 K": [0.033, 0.33, 3.2, 25]}, "conductivity_over_relaxation_time_by_axis_1e18_per_ohm_m_s": {"a": {"300 K": [0.07, 0.69, 6.8, 40], "600 K": [0.062, 0.62, 5.9, 40], "900 K": [0.05, 0.5, 4.8, 37]}, "c": {"300 K": [null, null, null, null], "600 K": [null, null, null, null], "900 K": [null, null, null, null]}}, "fermi_level_above_the_conduction_band_bottom_eV": {"300 K": [-0.09, -0.03, 0.06, 0.24], "600 K": [-0.23, -0.11, 0.02, 0.21], "900 K": [-0.42, -0.24, -0.05, 0.18]}, "conductivity_mass_in_electron_masses": {"300 K": [0.61, 0.61, 0.62, 1.1], "600 K": [0.68, 0.69, 0.72, 1.1], "900 K": [0.85, 0.85, 0.89, 1.1]}, "seebeck_mass_in_electron_masses": {"300 K": [0.97, 0.96, 0.95, 2.4], "600 K": [1.1, 1.1, 1.2, 2.2], "900 K": [1.5, 1.5, 1.6, 2.2]}, "highest_power_factor_over_relaxation_time_1e10_W_per_m_K2_s": {"300 K": 13, "600 K": 38, "900 K": 64}, "doping_at_that_power_factor_per_cm3": {"300 K": 1e+21, "600 K": 1e+21, "900 K": 1e+21}, "seebeck_coefficient_at_that_power_factor_microvolt_per_K": {"300 K": -69, "600 K": -119, "900 K": -160}, "with_a_coefficient_of_at_least_100_microvolt_per_K": {"highest_power_factor_over_relaxation_time_1e10_W_per_m_K2_s": {"300 K": 6.4}, "doping_at_that_power_factor_per_cm3": {"300 K": 1e+20}, "seebeck_coefficient_at_that_power_factor_microvolt_per_K": {"300 K": -101}}, "gap_of_these_bands_eV": 3.09}, "ground_state": {"method": "r²SCAN", "program": "dft", "energy_above_hull_meV_per_atom": 53, "magnetic_order": "none"}, "notes_on_the_results": {"notes": ["The bands are r²SCAN's, corrected by a fit to HSE06's own levels at 36 k-points. Near the edges the fit misses a point that is left out of it by about 3 meV, on average.", "The bands have a gap of 3.09 eV, against a gap of 2.02 eV in r²SCAN with spin–orbit coupling.", "Within 0.3 eV of their bottom, the conduction bands have minima at Γ (one valley), at Γ (one valley, 0.11 eV higher), at the zone-boundary point k = (0, 0, 1) (one valley, 0.22 eV higher) and at the zone-boundary point k = (0, 0, 1) (one valley, 0.24 eV higher). Here k is in the reciprocal axes of the conventional cell. Valleys with a barrier of under 15 meV between them count as one. Where two bands cross, the interpolation can make the crossing look like a valley.", "The sums count the calculated bands' states within 1.2 eV of the band edges, with BoltzTraP2's limit on the Fermi function's argument (fd._FD_XMAX) set to 60. For the second set, our script finds the mean squared velocity at each energy in bins of 0.005 meV, on up to eight randomly shifted k-meshes.", "BoltzTraP2 interpolated the bands from 510 k-points that symmetry leaves distinct, and misses further points near the edges by about 3 meV. The crystal's lattice planes lie up to 11.6 Å apart, so each k-point near a band edge was put on a line of 16 across the zone, at right angles to those planes. As a check, the sums were repeated with lines of half as many, and with a Fourier series that is smoother from one line to the next, each time with other random shifts. That changes the given tables of Seebeck coefficients and conductivities by 2% or less, with a coefficient's size taken as at least 86 μV/K and at most 500. Any that it changes by over 5%, or doesn't give, is null, as is an axis's coefficient wherever its conductivity is. So is any mass or power factor that rests on one, or itself changes by over 10%, or whose best doping isn't settled. The values along an axis are null wherever it conducts under 2% as well as the best, since the fit's errors of a few meV can exceed the bands' own dispersion along it.", "The values without an axis are for grains of all orientations side by side. It can conduct under 5% as well along c as it does at best, so the coefficient there is of little use.", "The highest power factor is sought among the dopings of 10¹⁷ to 10²¹ per cm³ that give the coefficient the carriers' own sign, and leave the Fermi level within 0.5 eV of the gap. At 300, 600 and 900 K it is still rising at one of those limits. At 300 K its coefficient is under 100 μV/K in size, so the carriers' own conduction of heat would leave a poor thermoelectric."]}, "run_times": {"this_property": ["r²SCAN+SOC single point with band energies, 3 runs (14 atoms, 49 k-points): from 14 s (bands at 35 k-points) to 35 s (bands at 127 k-points) on 16 vCPUs (AMD EPYC), summing to 63 s.", "r²SCAN+SOC single point with band energies (14 atoms, 49 k-points, bands at 6 k-points): 19 s on 4 vCPUs (AMD EPYC).", "Gaussian-process model of a hybrid's correction to the bands, 3 runs: 1 s each on 4 vCPUs (Intel Xeon), summing to 3 s.", "HSE06+SOC single point with band energies, 2 runs (14 atoms, 25 k-points, light settings): 71 s (bands at 18 k-points) and 75 s (bands at 12 k-points) on 16 vCPUs (AMD EPYC).", "r²SCAN+SOC single point with band energies, 3 runs (14 atoms, 49 k-points): from 45 s to 59 s (both of those: bands at 122 k-points) on 16 vCPUs (Intel Xeon), summing to 2.6 min.", "BoltzTraP2, band interpolation and Boltzmann transport, 3 runs (14 atoms, 8 bands): from 12 s (510 irreducible k-points) to 17 s (282 irreducible k-points) on 4 vCPUs (AMD EPYC), summing to 41 s.", "BoltzTraP2, band interpolation and search for valleys (14 atoms, 8 bands, 149 irreducible k-points): 3 s on 4 vCPUs (AMD EPYC).", "Together these used 1.7 vCPU-hours."]}}